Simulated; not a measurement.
{"formula": "Ca3Co4As4", "space_group": "I-43m", "property": "magnetic ground state among collinear orders", "method": {"name": "r²SCAN", "program": "dft", "known_error": "On metals of V to Ni other than oxides and halides in our tests, it told rightly whether a magnet has a net moment or is an antiferromagnet in 82 of 96, made strong magnets' net moments 14% too large on average, and gave moments to 13 of 22 that have no magnetic order. Its competing phases and elements may have used any of our builds. Put on one zero, their energies agreed within 0.13 meV per atom in nine of ten, but about one magnetic run in fifty ended in another state."}, "notes": ["The moments are spins alone, and a site's is that within a sphere whose radius is about 0.4 of its atom's shortest bond.", "r²SCAN puts the magnetic metals Cr, Fe and Co too low in energy beside many of their compounds, so one that has been made can seem unstable, most of all where that element is among its competing phases.", "Plain r²SCAN's moments in the antiferromagnetic metals that we tested were about right where the measured ones are large, but 1 to 2 μB too high where those are about 2 μB or less. Plain r²SCAN also gives moments, small or large, to many metals that have no magnetic order."], "caution": "Some of these results are doubtful; see the notes after them.", "structure": {"cell": {"a": 7.257}, "sites": [["Ca", "6b", 0, 0.5, 0.5], ["Co", "8c", 0.1293, 0.1293, 0.1293], ["As", "8c", 0.312, 0.312, 0.312]], "relaxed_in": "r²SCAN", "starting_structure": "a calculated one from the Alexandria database"}, "values": {"magnetic_order": "antiferromagnetic", "kind_of_order_is_decided_in_this_method": true, "net_moment_μB_per_formula_unit": 0.0, "site_moments_μB": {"Co": [1.05, -1.05]}, "list_of_orders": [{"order": "the ground state's order (spins opposed in none of the Co–Co pairs at 2.66 Å and all at 4.37 Å)", "energy_meV_per_magnetic_atom": -26}, {"order": "spins opposed in none of the Co–Co pairs at 2.66 Å and half at 4.37 Å", "energy_meV_per_magnetic_atom": -24}, {"order": "parallel spins (0.6 μB on Co)", "energy_meV_per_magnetic_atom": 0}, {"order": "spins opposed in 2/3 of the Co–Co pairs at 2.66 Å and 2/3 at 4.37 Å", "energy_meV_per_magnetic_atom": 55}]}, "ground_state": {"method": "r²SCAN", "program": "dft", "energy_above_hull_meV_per_atom": 77}, "notes_on_the_results": {"notes": ["By their coarse meshes of k-points, the list's energies can be several meV off.", "Spins are parallel out to 2.65 Å, and opposed in all of the Co–Co pairs at 4.39 Å and in none at 5.70 Å. The spins form (100) layers 1.9 Å apart, two up and two down.", "This is the lowest state found from eight collinear starts. The list's distances and energies, per Co, are from rougher runs with fewer k-points, on the structure relaxed from parallel spins. With the two compared states relaxed and with the full k-points, this state lies 31 meV per Co below parallel spins. The list leaves out further states, from +59 up."]}}